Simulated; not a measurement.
{"material": "amorphous Hf₆₉Al₁₈Ti₁₃ oxide", "nominal_atomic_percent": {"Al": 6.19, "Hf": 23.71, "O": 65.64, "Ti": 4.47}, "how_its_cells_were_made": "The learned potential PET-MAD-S 1.6 cooled 6 melts of about 100 atoms (starting temperature 4200 to 4500 K) at 93 to 99 K/ps, with its pressure corrected to DFT's, to 45% of their starting temperature, and then to 300 K in a few ps. VASP, in r²SCAN+rVV10 without spin, then relaxed each glass's atoms and volume at 0 K. Springs kept the hot anions from pairing. So fast a quench leaves more disorder than a real glass has, and the composition may really crystallise or unmix.", "cell": "Number 5 of 6. One cell's values scatter about the glass's.", "atoms_in_the_cell": {"Al": 6, "Hf": 23, "O": 65, "Ti": 5}, "structure": {"method": "A learned potential's quench, last relaxed in r²SCAN+rVV10 by our DFT code.", "cubic_cell_side_angstrom": 10.576, "positions_angstrom": {"Al": [[5.0, 8.11, 7.37], [9.4, 0.69, 7.59], [4.45, 7.06, 4.52], [9.15, 6.97, 5.57], [7.52, 9.61, 6.53], [3.03, 8.3, 9.09]], "Hf": [[7.15, 6.14, 3.25], [0.99, 9.24, 4.77], [7.1, 2.2, 8.87], [2.06, 4.6, 4.8], [7.84, 7.82, 9.32], [2.25, 6.52, 2.08], [7.06, 1.87, 4.86], [0.07, 6.24, 10.23], [6.73, 5.26, 7.83], [6.62, 4.46, 0.58], [1.42, 0.67, 10.0], [4.43, 9.98, 4.94], [0.32, 8.53, 7.93], [2.73, 5.39, 8.16], [3.18, 9.76, 1.8], [10.16, 9.13, 1.16], [1.07, 1.68, 2.94], [4.59, 3.13, 6.54], [4.29, 2.53, 3.11], [4.33, 0.54, 9.23], [1.54, 1.44, 6.39], [6.86, 0.83, 1.31], [9.12, 3.8, 6.36]], "O": [[6.83, 3.31, 6.52], [9.13, 1.49, 9.13], [0.08, 9.69, 9.79], [7.95, 4.6, 2.26], [2.13, 5.2, 0.6], [10.05, 8.86, 3.27], [5.23, 10.13, 1.53], [7.23, 8.09, 2.66], [7.45, 2.57, 0.39], [4.81, 4.97, 7.2], [0.95, 2.54, 10.44], [7.23, 0.03, 4.09], [0.09, 7.79, 5.96], [0.17, 10.35, 6.92], [5.06, 1.5, 5.13], [5.22, 1.7, 7.89], [6.46, 8.48, 0.0], [2.14, 8.92, 7.71], [7.23, 5.91, 9.73], [10.16, 2.84, 2.57], [1.63, 7.04, 9.17], [9.07, 7.64, 0.41], [8.39, 5.71, 6.54], [10.56, 4.47, 5.18], [2.13, 8.64, 3.25], [7.96, 0.84, 6.51], [0.32, 0.48, 4.41], [5.81, 9.61, 6.39], [3.75, 7.78, 1.22], [9.64, 7.02, 8.64], [9.64, 4.58, 0.2], [4.78, 8.55, 3.5], [4.56, 9.29, 8.61], [6.26, 0.66, 9.95], [3.3, 1.41, 0.26], [8.49, 3.81, 8.35], [8.22, 8.5, 5.32], [8.49, 9.43, 8.02], [2.59, 10.4, 5.57], [2.17, 5.77, 6.33], [3.23, 6.07, 3.78], [8.49, 10.3, 1.69], [9.01, 6.25, 3.98], [4.75, 3.64, 1.26], [8.46, 3.25, 4.52], [2.79, 9.64, 10.32], [2.49, 3.0, 2.29], [1.75, 2.51, 4.64], [4.02, 8.05, 5.87], [6.6, 7.36, 7.67], [4.12, 3.8, 4.6], [1.15, 0.09, 1.54], [6.06, 3.84, 9.26], [6.29, 2.08, 2.86], [10.33, 2.25, 6.99], [0.85, 7.55, 1.13], [0.63, 4.66, 8.73], [3.45, 0.63, 3.21], [2.63, 3.2, 6.79], [4.02, 6.94, 8.5], [3.38, 3.8, 9.29], [5.92, 6.15, 4.72], [0.86, 5.28, 3.07], [2.41, 1.0, 8.29], [5.89, 6.18, 1.63]], "Ti": [[8.27, 9.27, 3.52], [2.98, 3.47, 0.39], [5.6, 8.1, 1.48], [10.11, 3.43, 9.51], [9.73, 4.42, 3.32]]}}, "density": {"method": "The volume that VASP's r²SCAN+rVV10 gave after the learned potential's quench.", "known_error": "It was 4% from the measured density (root mean square) in 45 oxide glasses and dense films.", "g_per_cm3": 7.79}, "thermal_conductivity": {"method": "Calculated by the harmonic theory of Allen and Feldman, in r²SCAN+rVV10 without spin, by our plane-wave PAW DFT code. That relaxed the cell's atoms again at its volume, to 0.003 eV/Å, and found its force constants by perturbation theory, at 500 eV and Γ. They were interpolated to 4×4×4 wavevectors, with the long-ranged forces of the Born charges. A mode's diffusivity sums its couplings to the others by the heat flux, and we gave that sum's delta function a Gaussian's standard deviation of 1.2 meV, which is four spacings of the lower half of the modes. The modes have Bose–Einstein statistics, and the structure is frozen at every temperature. Anharmonicity, the long free paths of sound waves, any electrons' heat and a film's interfaces are left out.", "known_error": "It usually reads low, and it failed its check on films. For about 55 bulk oxide glasses at room temperature, it gave a median 0.8 of the measured value, and 0.65 to 1.1 for eight in ten. About a quarter of those were measured as diffusivities, which we multiplied by our own heat capacities. For 19 oxide and nitride films the median was 0.8 too, but that range was 0.5 to 1.6, and it predicted the changes between one laboratory's films no better than assuming none. In–Zn and In–Ga–Zn oxides read 0.45 to 0.75, and no oxide of Hf or Zr could be checked. Other temperatures are nearly unchecked, and the cold values can be much lower still, as Si₃N₄'s was at 100 K.", "at_300_k_w_per_m_k": 0.811, "along_x_y_and_z_at_300_k_w_per_m_k": [0.826, 0.806, 0.802], "by_temperature_w_per_m_k": {"100 K": 0.379, "150 K": 0.533, "200 K": 0.654, "250 K": 0.744, "300 K": 0.811, "400 K": 0.898, "500 K": 0.947, "600 K": 0.978}}, "dielectric_response": {"method": "Perturbation theory in r²SCAN+rVV10 by our DFT code, on a shifted 2×2×2 mesh, with the ions' part from the harmonic modes at Γ. One soft mode can dominate that part in a cell.", "known_error": "These weren't themselves checked against measurements. In 356 oxide cells both constants were a median 2% above those of a method in VASP, whose static constant erred by about 25% against measured oxides. That one was 1.6 to 1.8 times too high for five of nine films with much La or Zr, and only 0.4 to 0.6 of the four highest measured constants, those of Nb₂O₅, SrTa₂O₆, LaLuO₃ and a bismuth borate.", "electronic_dielectric_constant": 4.28, "static_dielectric_constant": 24.2, "mean_born_charges_e": {"Al": 3.08, "Hf": 4.9, "O": -2.39, "Ti": 4.81}}, "run_times": ["r²SCAN+rVV10 relaxation, perturbation theory with a field and Allen–Feldman sums in our DFT code (99 atoms): 768 s on 16 vCPUs (AMD EPYC)."]}